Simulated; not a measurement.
{"formula": "K2Cu3Zn(PO4)3F", "space_group": "P2_1/m", "property": "magnetic ordering temperature, exchange couplings and magnons", "method": {"name": "r²SCAN+U (U = 3 eV on Cu) fit to collinear orders' energies, with a classical Monte Carlo", "program": "The DFT code and UppASD 6.0.2", "known_error": "Our tests had too few crystals with such spins to give its error."}, "notes": ["These values belong to the calculated collinear order, which may well not be the real one, and another order would have others.", "The couplings are from the energies of collinear orders, with the relaxed crystal held. 19 runs were made, in cells of up to 88 atoms. The k-meshes have 12 to 20 points.", "Without a U, this fit gave KCuF₃ five times its measured temperature, so with spins on Cu its temperatures may be far too high.", "The Curie–Weiss temperature is much rougher than an ordering temperature, and can have the wrong sign where couplings compete.", "A coupling's neighbours are the number of such pairs that an atom of its first site has, on average.", "With the same couplings, quantum spins S would have mean-field and Curie–Weiss temperatures (S + 1)/S times as large as these classical ones.", "With a U the couplings and magnons may still be too strong. Classical spins order too low, which can hide that in the temperature.", "An element's sites are numbered as they come in the structure.", "The remaining notes are on the crystal's structure and ground state.", "In our tests on ten oxides and oxychlorides of divalent Cu, the gap in r²SCAN with a U missed measured ones by 0.4 eV on average, and was from 1.0 too narrow to 0.4 too wide.", "r²SCAN+U can choose the wrong magnetic order, or give one to a crystal that really has none."], "caution": "Some of these results are doubtful; see the notes after them.", "values": {"neel_temperature_K": 7.5, "mean_field_temperature_K": 33, "curie_weiss_temperature_K": -30, "model_keeps_the_order": true, "magnon_bandwidth_meV": 18, "fastest_magnon_speed_km_per_s": 5.3, "mean_spins_with_what_they_induce_μB": {"Cu1": 1.0, "Cu2": 1.0}, "chief_couplings": [{"pair": "Cu1–Cu2", "distance_Å": 3.14, "neighbours": 2, "spins": "opposed", "J_meV": -0.16}, {"pair": "Cu1–Cu2", "distance_Å": 3.58, "neighbours": 2, "spins": "opposed", "J_meV": -4.37}, {"pair": "Cu1–Cu2", "distance_Å": 5.73, "neighbours": 2, "spins": "parallel", "J_meV": 0.03}, {"pair": "Cu1–Cu2", "distance_Å": 5.99, "neighbours": 2, "spins": "parallel", "J_meV": -0.19}, {"pair": "Cu2–Cu2", "distance_Å": 3.21, "neighbours": 1, "spins": "opposed", "J_meV": -3.07}, {"pair": "Cu2–Cu2", "distance_Å": 4.62, "neighbours": 1, "spins": "parallel", "J_meV": 0.14}, {"pair": "Cu2–Cu2", "distance_Å": 4.89, "neighbours": 2, "spins": "parallel", "J_meV": 0.07}, {"pair": "Cu2–Cu2", "distance_Å": 5.85, "neighbours": 2, "spins": "opposed", "J_meV": 0.03}, {"pair": "Cu2–Cu2", "distance_Å": 6.27, "neighbours": 1, "spins": "parallel", "J_meV": -0.02}, {"pair": "Cu1–Cu1", "distance_Å": 4.89, "neighbours": 2, "spins": "parallel", "J_meV": 0.57}]}, "structure": {"cell": {"a": 4.893, "b": 14.351, "c": 7.878, "beta": 90.09}, "sites": [["K", "2a", 0, 0, 0], ["K", "2e", 0.0518, 0.25, 0.3604], ["Cu", "2c", 0, 0, 0.5], ["Cu", "4f", 0.4377, 0.6382, 0.3546], ["Zn", "2e", 0.5334, 0.25, 0.045], ["P", "2e", 0.0281, 0.25, 0.817], ["P", "4f", 0.4964, 0.5664, 0.7071], ["O", "2e", 0.3474, 0.25, 0.8236], ["O", "2e", 0.921, 0.25, 1.0008], ["O", "4f", 0.0616, 0.6617, 0.2787], ["O", "4f", 0.1917, 0.5771, 0.6607], ["O", "4f", 0.3308, 0.0786, 0.46], ["O", "4f", 0.4169, 0.1401, 0.1652], ["O", "4f", 0.4454, 0.5299, 0.2159], ["F", "2e", 0.5582, 0.25, 0.5076]], "relaxed_in": "r²SCAN+U (U = 3 eV on Cu)", "starting_structure": "a measured one from the Crystallography Open Database"}, "ground_state": {"method": "r²SCAN+U", "program": "dft", "energy_above_hull_meV_per_atom": 0, "magnetic_order": "antiferromagnetic"}, "notes_on_the_results": {"notes": ["They are fitted to E = −Σ J e·e over pairs of unit vectors, so a positive J favours parallel spins. There are 13 couplings, out to 7.3 Å, which take in those of longer bonds. Of the couplings, 3 are too small to tell from none, and taken as none. The fit has no separate term for one bond within that reach, at 7.16 Å, so its coupling is either missing or taken in by others. The fit misses the energies by 0.00 meV per spin, where those energies span 8.5 meV per spin.", "All of one atom's couplings add up to: Cu1 +9.88, Cu2 +7.63 meV. In such a sum each counts as positive where it favours this order. In the model, parallel spins lie 8.0 meV per spin above this order, with the structure held.", "In the model this order is stable against every small turn, so no spiral, canting or other order lies lower.", "In one direction its order has next to no stiffness, since its layers or chains are hardly coupled or since couplings cancel, and a lone layer or chain of such spins never quite orders. So the Monte Carlo's figure is only an estimate: the temperature at which the order spreads across the finite sample that was simulated, or across one of its layers. Whether and where the real crystal orders would depend on its anisotropy and on quantum fluctuations, which are left out.", "The magnons are from linear spin-wave theory without anisotropy. The long waves' speed in the slowest direction couldn't be settled."]}, "run_times": {"this_property": ["r²SCAN+U single point, 19 runs (spin-polarised): from 19 s (44 atoms, 20 k-points) to 63 s (88 atoms, 12 k-points) on 16 vCPUs (AMD EPYC), summing to 13 min.", "UppASD, classical Heisenberg Monte Carlo temperature scan with the model's ground state and spin waves (6 spins and 32 couplings per cell, supercells of some thousands of spins): 36 s on 16 vCPUs (AMD EPYC).", "Together these used 3.5 vCPU-hours."]}}